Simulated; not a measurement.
{"step": "Ru(acac)2* + H* → Ru(acac)* + Hacac*", "abbreviations": {"Hacac": "acetylacetone (enol), C5H8O2", "acac": "acetylacetonate, C5H7O2"}, "face": "Ru(10-15)", "about": "Part of a network of reactions for the thermal atomic layer deposition of Ru on itself. The slab was cut from the crystal at rev-vdW-DF2's lattice (a = 2.711, c = 4.276 Å), and is 7.2 Å thick, with its lowest 50% of atoms held. It has narrow (0001) terraces, between steps of both close-packed sorts. In rev-vdW-DF2's tests of this slab with Cl, CO and an adatom, a finer k-mesh than the energies' moved an energy of adsorption by up to 0.01 eV (0.6%), a wider cell (where the site was the same) by 0.01 eV (0.6%), and more held layers by 0.13 eV (7.0%), where the percentages are of those energies' mean size.", "method": "Plane-wave PAW DFT in our DFT code. rev-vdW-DF2 made the structures and vibrations, from starts that learned potentials proposed, and r²SCAN+rVV10, optB88-vdW and RPBE are single points on those structures. optB88-vdW is close kin to rev-vdW-DF2, so their agreement shows little, and RPBE has no dispersion, so it binds large fragments too weakly. A star marks what is adsorbed. Each fragment is alone in its cell on a clean face, where a film that grows is crowded and rough. Energies are electronic, with no zero-point energy unless they say so. The slab is Ru100, with its lowest 50 atoms held, in a cell of 1.69 nm² by 25 Å, with a dipole correction. Its k-mesh is 2×2 shifted for structures and 2×2 shifted for energies, which are extrapolated from a Gaussian smearing of 0.2 eV. Each energy had a search for lower electronic states. rev-vdW-DF2's also tested for a magnet, and the other methods have spin only where it found one. Wavenumbers are with the slab held still, so by the reduced mass the stretch of a bond to one of its atoms is too low, by up to about half where that atom is much the lighter. Reactants and products are each at their lowest found, and apart, from runs that aren't among those timed here. Atoms count as bonded within 1.22 times the sum of their covalent radii plus 0.1 Å, and hollows of different stacking aren't told apart.", "search": "The learned potential PET-MAD began 64 scans, and refined the lowest. Another learned potential climbed from 32 copies of the lowest tops. DFT tried 2 of the lowest paths, and a lower one may exist. Moves between sites and conformers are taken to be faster than the step. One calculator jumped between all these structures, which is the likely cause of any warning on its trajectory's energy.", "known_errors": ["Against 15 barriers of small molecules on Ru, Rh, Ir and NiAl, derived from measurements (three are those of functionals that match molecular beams, one of them RPBE), the mean absolute error was 0.41 eV (46% of the mean size) in rev-vdW-DF2, 0.50 (55%) in r²SCAN+rVV10, 0.35 (39%) in optB88-vdW and 0.16 (18%) in RPBE. On average rev-vdW-DF2 put the 7 from the gas 0.56 eV (77%) too low, the 5 splittings on the surface 0.29 eV (31%) too low and the 3 recombinations 0.28 eV (22%) too high. In rev-vdW-DF2, 29 differences between them of over 0.2 eV (0.87 on average) were 58% off, and 86% had the right sign. So rev-vdW-DF2 missed our pass mark (0.2 eV and 25%, with differences under 50% off and 85% right in sign). RPBE met it. Trends between faces are barely tested. No measured case had a halogen, a precursor or a large ligand, or was on Mo or a silicide.", "In all 26 whole reactions that were checked against tabulated enthalpies (of metal halides, carbonyls and RuO₄), all four methods put the way from the gaseous precursor to the film too far uphill, by a mean 1.6 to 1.9 eV a molecule (47% to 57% of the mean size). Their spread doesn't show this error, and how it's shared among the steps is unknown.", "A random 162 steps were searched again on PET-MAD alone, about three times as hard and from another seed. In rev-vdW-DF2 its top was over 0.1 eV lower (about 14% of a typical barrier) in 24, and that much higher in 11. Only 10 of the lower ones were converged saddles that lead to the products, and those were at most 0.5 eV lower.", "As a test of the program alone, VASP made r²SCAN+rVV10 single points on the same structures for 1099 steps of smaller fragments without spin. Its barriers differed from our DFT code's by a mean 0.004 eV (0.6% of their mean size), and by at most 0.03."], "outcome": "The top is a saddle that was converged on DFT's forces, with a negative curvature along its mode. DFT relaxations from its two sides gave the structures before and after it. Those could stop at 0.05 eV/Å, so either may be a shelf and no true minimum.", "top_above_the_reactants_eV": {"rev-vdW-DF2": 1.62, "r²SCAN+rVV10": 1.84, "optB88-vdW": 1.6, "RPBE": 1.56, "range": "0.28 eV, 17% of their mean size (0.24 eV without RPBE)"}, "reaction_energy_eV": {"rev-vdW-DF2": 0.25, "r²SCAN+rVV10": 0.3, "optB88-vdW": 0.26, "RPBE": 0.18, "range": "0.12 eV, 48% of their mean size (0.05 eV without RPBE)", "signs": "agree"}, "rates": {"about": "By transition-state theory, at kT/h over the highest in free energy of the top and the two sides, with no tunnelling, diffusion or count of equivalent paths. Where two fragments meet, a constant is per site, and is to be multiplied by both coverages. The adsorbate's atoms vibrate harmonically on a rigid slab, with imaginary modes and those under 50 cm⁻¹ raised to that, which understates the entropy of what is loosely bound.", "°C": [200, 300, 400], "forward": {"rev-vdW-DF2_zero_point_change_to_the_top_eV": -0.1, "rev-vdW-DF2_prefactor_over_the_top_at_300_°C_per_s": "3.4e+13", "log10_rate_constant_per_s": {"rev-vdW-DF2": [-2.7, 0.2, 2.3], "r²SCAN+rVV10": [-5.1, -1.8, 0.6], "optB88-vdW": [-2.5, 0.4, 2.4], "RPBE": [-2.1, 0.7, 2.7], "range": [3.0, 2.5, 2.1], "range_without_RPBE": [2.6, 2.2, 1.8]}}, "backward": {"rev-vdW-DF2_zero_point_change_to_the_top_eV": -0.26, "rev-vdW-DF2_prefactor_over_the_top_at_300_°C_per_s": "6.0e+13", "log10_rate_constant_per_s": {"rev-vdW-DF2": [1.9, 4.0, 5.6], "r²SCAN+rVV10": [0.0, 2.5, 4.3], "optB88-vdW": [2.1, 4.3, 5.8], "RPBE": [1.7, 3.9, 5.4], "range": [2.1, 1.8, 1.5], "range_without_RPBE": [2.1, 1.8, 1.5]}}}, "in_rev-vdW-DF2": {"apart": {"Ru(acac)2*": "Ru to 5 Ru; C to 1 Ru (×4); O to 1 Ru (×3)", "H*": "H to 2 Ru", "Ru(acac)*": "Ru to 5 Ru; O to 1 Ru (×2); C to 1 Ru (×2)", "Hacac*": "O to 1 Ru (×2); C to 1 Ru (×2)"}, "along_the_path": {"before": {"eV_against_the_top_on_the_structures_mesh": -0.78, "parting_Ru1–O15_Å": 2.35, "forming_O15–H30_Å": 3.06, "bonded": "Ru to 5 Ru; C to 1 Ru (×4); O to 1 Ru (×2); H to 3 Ru"}, "top": {"eV_against_the_top_on_the_structures_mesh": 0.0, "parting_Ru1–O15_Å": 3.43, "forming_O15–H30_Å": 1.38, "bonded": "Ru to 5 Ru; C to 1 Ru (×4); O to 1 Ru (×2); H to 1 Ru"}, "after": {"eV_against_the_top_on_the_structures_mesh": -0.66, "parting_Ru1–O15_Å": 3.96, "forming_O15–H30_Å": 0.99, "bonded": "Ru to 5 Ru; O to 1 Ru (×2); C to 1 Ru (×4)"}}, "at_the_top": {"bonds_to_the_slab_Å": {"Ru1–Ru(s)": [2.49, 2.55, 2.55, 2.62, 2.69], "C6–Ru(s)": [2.41], "O7–Ru(s)": [2.02], "C8–Ru(s)": [2.22], "C20–Ru(s)": [2.2], "O21–Ru(s)": [1.99], "C22–Ru(s)": [2.26], "H30–Ru(s)": [1.84]}, "own_bonds_Å": {"C2–C6": 1.51, "C6–O7": 1.33, "C6–C8": 1.44, "C8–C10": 1.44, "C10–C11": 1.5, "C10–O15": 1.28, "C16–C20": 1.51, "C20–O21": 1.35, "C20–C22": 1.46, "C22–C24": 1.44, "C24–C25": 1.5, "Ru1–O29": 1.99, "C24–O29": 1.3}, "bader_charge_e": -0.99, "bader_charges_e": {"Ru1": 0.34, "C2": 0.02, "C6": 0.59, "O7": -1.04, "C8": -0.15, "C10": 0.79, "C11": -0.0, "O15": -1.07, "C16": 0.01, "C20": 0.51, "O21": -1.01, "C22": -0.14, "C24": 0.71, "C25": 0.01, "O29": -1.09}, "work_function_eV": {"clean": 4.87, "with_it": 4.28}, "d_band_centre_of_the_bonded_atoms_when_clean_eV": -1.43, "largest_move_of_a_slab_atom_Å": 0.11, "wavenumbers_cm-1": "1065i 44 62 66 70 78 89 106 110 117 131 135 138 144 158 163 171 175 194 207 239 266 283 289 329 355 356 358 378 419 463 485 493 518 527 555 581 582 604 751 792 843 859 869 889 907 959 959 969 981 986 992 1000 1006 1138 1142 1201 1226 1249 1284 1303 1321 1336 1342 1344 1346 1375 1391 1402 1405 1415 1422 1426 1432 1434 1496 2812 2831 2913 2918 2925 2956 2970 2980 2997 3017 3036 3042 3045 3069", "structure_Å": "Ru1 0.00 0.00 0.60; C2 1.91 4.54 2.59; H3 2.84 4.28 2.07; H4 1.74 5.62 2.53; H5 2.03 4.25 3.65; C6 0.73 3.77 2.03; O7 0.92 2.46 1.91; C8 -0.57 4.39 2.08; H9 -0.58 5.39 2.51; C10 -1.86 3.75 2.03; C11 -3.08 4.57 2.30; H12 -2.88 5.65 2.33; H13 -3.84 4.38 1.52; H14 -3.53 4.24 3.25; O15 -2.01 2.50 1.81; C16 -3.95 -4.04 2.87; H17 -4.74 -3.40 2.44; H18 -4.33 -5.07 2.92; H19 -3.74 -3.69 3.89; C20 -2.69 -4.06 2.04; O21 -2.07 -5.26 1.99; C22 -1.85 -2.89 1.80; H23 -0.80 -3.16 1.55; C24 -1.94 -1.54 2.27; C25 -3.09 -0.93 3.01; H26 -2.90 -1.03 4.09; H27 -3.13 0.15 2.78; H28 -4.05 -1.39 2.78; O29 -0.88 -0.78 2.21; H30 -2.89 2.28 0.76; Ru(s) -0.77 1.24 -1.49; Ru(s) 0.55 -1.24 -1.49; Ru(s) -2.08 -1.01 -0.77; Ru(s) 1.14 2.25 -0.09; Ru(s) 2.44 -0.16 -0.13; Ru(s) -0.05 4.67 -0.07; Ru(s) -3.29 -3.21 0.09; Ru(s) -2.05 -5.69 0.05; Ru(s) -3.41 1.35 -0.74"}}, "notes": ["Whatever has over nine atoms other than H is in a wider cell than the rest. Each energy is taken against its own cell's clean slab."], "run_times": ["a search for a fragment's poses with the learned potential PET-MAD (129 atoms): 1,511 s on 16 vCPUs (AMD EPYC).", "a search for a step's saddles with the learned potential PET-MAD (130 atoms): 6,684 s on 16 vCPUs (Intel Xeon).", "rev-vdW-DF2 search for a saddle and its ends in our DFT code, with the learned potential PET-MAD choosing the steps, 2 runs (130 atoms): 2,868 to 10,892 s each on 16 vCPUs (AMD EPYC, Intel Xeon).", "rev-vdW-DF2 relaxation of a slab in our DFT code (100 atoms): 60 s on 16 vCPUs (AMD EPYC).", "rev-vdW-DF2 single point on a slab in our DFT code, with a search for lower electronic states, 3 runs (100 to 130 atoms): 44 to 1,398 s each on 16 vCPUs (AMD EPYC, Intel Xeon).", "r²SCAN+rVV10 single point on a slab in our DFT code, with a search for lower electronic states, 2 runs (100 to 130 atoms): 226 to 300 s each on 16 vCPUs (AMD EPYC).", "optB88-vdW single point on a slab in our DFT code, with a search for lower electronic states, 2 runs (100 to 130 atoms): 54 to 106 s each on 16 vCPUs (AMD EPYC).", "RPBE single point on a slab in our DFT code, with a search for lower electronic states, 2 runs (100 to 130 atoms): 59 to 77 s each on 16 vCPUs (AMD EPYC, Intel Xeon).", "searches for saddles and their ends with a learned potential, and not DFT (130 atoms): 22 s on one shared H100.", "rev-vdW-DF2 force constants of an adsorbate by finite differences in our DFT code, 5 runs (130 atoms): 1,314 to 4,304 s each on 16 vCPUs (AMD EPYC, Intel Xeon)."]}